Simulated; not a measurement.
{"formula": "InP", "space_group": "F-43m", "property": "point defect", "of": {"defect": "Pb on In's site"}, "method": {"name": "DD-RSH-CAM supercell at one k-point, with the atoms relaxed from where r²SCAN+rVV10 left them after a search in PBEsol, and corrected for its size, with r²SCAN+rVV10's changes of energy in a larger supercell of 128 atoms", "program": "VASP 6.6.1, with our DFT code for the band gap and the permittivities, and pydefect 0.10.1 for the correction", "known_error": "This sort of defect wasn't checked systematically, but donors' levels deeper than 0.1 eV were 0.4 eV from measured ones on average, and anion vacancies' 0.2 eV; those tests had no larger supercell and no relaxation in the hybrid. This method failed a later check on impurities of many sorts, though it would have passed without the cases in Ge. It missed 6 of 24 measured levels, and we allowed at most a fifth. With each missed one put at a band edge, it was off by 19% of the gap on average, and a guess of mid-gap by 28%. That leaves out 82 more, which it hadn't settled or hadn't been run for. Of the 17 in hosts other than Ge it missed 3, and was off by 14%, against that guess's 25%."}, "notes": ["Charges from +1 to −1 were calculated, in a supercell of 54 atoms whose images lie 12.5 Å apart. There, at one mean-value k-point, away from Γ, VASP relaxed twelve defect structures with PBEsol, and then, with r²SCAN+rVV10, the best at each charge that the defect held. A relaxation stops, often at its first step in the second functional, once it is predicted to gain under 4 meV more in the first or 8 meV in the second, and that gain is counted. One that runs out of steps may have up to 50 meV left. The size correction (after Kumagai and Oba) uses a static permittivity of 12.5.", "Spin–orbit coupling is left out, and could move a level in the 6p shell of Pb by half an eV or more, though hardly one in its 6s shell.", "Only the nearest neighbours are listed, so longer bonds may be left out."], "caution": "Some of these results are doubtful; see the notes after them.", "values": {"host_band_gap_eV": 1.46, "stable_charges": [1, 0], "further_charges_may_be_stable": true, "transition_levels": [{"charges": "+1/0", "above_valence_band_eV": null, "below_conduction_band_eV": null}]}, "structure": {"cell": {"a": 5.886}, "sites": [["In", "4a", 0, 0, 0], ["P", "4c", 0.25, 0.25, 0.25]], "relaxed_in": "r²SCAN+rVV10", "starting_structure": "a measured one from the Crystallography Open Database"}, "ground_state": {"method": "r²SCAN+rVV10", "program": "our DFT code", "energy_above_hull_meV_per_atom": 0, "magnetic_order": "none"}, "notes_on_the_results": {"notes": ["VASP then relaxed the perfect cell and four of the defect's structures in DD-RSH-CAM, on the same lattice but without dispersion forces. The perfect cell's atoms hardly moved. The valence-band top is the perfect cell's highest level, moved by r²SCAN's step from its k-point to the true top, and the gap of 1.5 eV is DD-RSH-CAM's by our DFT code. DD-RSH-CAM's share of exact exchange falls from 100% at short range to 10% at long range, which is the inverse of the crystal's electronic permittivity, and is half way between at 0.4 Å.", "With r²SCAN+rVV10, VASP also relaxed the states that are stable or nearly so in a larger supercell, of 128 atoms whose images lie 16.6 Å apart, and corrected them likewise. That changed their energies by 0.00 eV at +1 and −0.01 eV at 0. DD-RSH-CAM wasn't run in that cell, and its energies at those charges are given the same changes.", "As the Fermi level rises through the gap, the defect's charge goes from +1 to 0. (+1/0) isn't settled: at a charge of 0, the study in r²SCAN, with self-interaction taken out, traps its electron, and the hybrid binds it less than that study does, and by under 0.6 eV if at all, starting from a structure from that study. It isn't known whether the defect can turn negative.", "Counting from the valence-band top, the study from r²SCAN+rVV10's energies, in HSE06's gap of 1.4 eV, has (+1/0) at 1.08 eV. That puts (+1/0) 0.33 eV below HSE06's conduction-band bottom. That study's energy at a charge of 0 isn't plain r²SCAN's, whose self-interaction tends to spread a carrier. The trapped electron's energy is taken from its orbital, as calculated in the same structure without that carrier. Not all of that study's levels are settled.", "At a charge of +1, it has 4 P at 2.61 Å, where In had 4 P at 2.55 Å.", "At a charge of −1 it can rearrange, but the best such structure that was found misses being stable by 0.50 eV where it comes nearest: it has 4 P at 2.74 to 3.17 Å, where In had 4 P at 2.55 Å, and lies 0.6 Å off the site, and one P atom has moved 1.3 Å away from the defect's site.", "The defect's own relaxation in DD-RSH-CAM gained 0.00 eV at +1 and 0.01 eV at −1. With self-interaction taken out, the study in r²SCAN traps an electron 0.33 eV from the conduction-band bottom, at a charge of 0. Methods can differ by half an eV or more on such a carrier, even on one structure.", "These further numbers aren't settled. A state at a charge of 0 isn't counted, since a carrier is bound less than in r²SCAN with its self-interaction taken out. If it is counted, then by DD-RSH-CAM's own states, at +1, 0 and −1, (+1/0) lies 0.00 eV below the conduction-band bottom.", "No starting structure put a second electron into the first one's distortion, so a state with two may lie lower than any here, which would deepen its level or add one.", "The functionals r²SCAN+rVV10, HSE06 and DD-RSH-CAM agree that this defect can turn positive (a donor level), and that it is stable at a charge of +1 and 0. A level counts here however deep it is, and needn't dope the crystal. Further charges may be stable in each. No level has a value in two of them. These results aren't independent: each hybrid starts from r²SCAN+rVV10's structures and spins and tries no other charge, and r²SCAN+rVV10 takes HSE06's band edges.", "Across a series of dopants on In's site in this crystal, r²SCAN+rVV10, HSE06 and DD-RSH-CAM mostly agree on the trend of the levels that all three give as values. Among 12 dopants, 31 pairs of those levels have the same charges and lie at least 5% of the gap apart in some functional, and all three put 28 of these pairs in the same order. That leaves out any level that one of them doesn't settle, on which they may agree less. On whether a dopant can turn positive, negative, both or neither anywhere in the gap, they agree for 19 of the 21 whose stable charges all three give.", "The remaining notes are on the crystal's structure and ground state.", "At its size, the gap in r²SCAN+rVV10 is typically 20 to 40% too narrow, by our tests, and can be under half the real one."]}, "run_times": {"this_property": ["Our DFT code, r²SCAN DFPT permittivity and Born charges with their ground state (2 atoms, 432 k-points, 2,000-point k-mesh for the density and further k-points of its own for the field's response): 9 s on 4 vCPUs (Intel Xeon).", "Our DFT code, RPA@r²SCAN dielectric matrix at one q-point with its ground state (2 atoms, 2×2×2 k-mesh, 458 empty bands, 150 eV screening cutoff): 2 s on 4 vCPUs (AMD EPYC).", "Our DFT code, DD-RSH-CAM single point (2 atoms, 7×7×7 k-mesh): 8 s on 16 vCPUs (AMD EPYC).", "Our DFT code, DD-RSH-CAM's screened stand-in single point with band energies (2 atoms, 7×7×7 k-mesh, bands at 2 k-points): 17 s on 16 vCPUs (AMD EPYC).", "Our DFT code, r²SCAN single point, 2 runs (2 atoms): 2 s (6×6×6 k-mesh) and 3 s (9×9×9 k-mesh) on 4 vCPUs (Intel Xeon).", "Our DFT code, r²SCAN single point with band energies, 3 runs (2 atoms): from 4 s (7×7×7 k-mesh, bands at 4 k-points) to 7 s (6×6×6 k-mesh, bands at 45 k-points) on 4 vCPUs, summing to 17 s.", "Our DFT code, HSE06 single point with band energies (2 atoms, 7×7×7 k-mesh, bands at 2 k-points): 11 s on 16 vCPUs (AMD EPYC).", "Our DFT code, r²SCAN DFPT Γ-point phonons, permittivity and Born charges with their ground state (2 atoms, 432 k-points, 2,000-point k-mesh for the density and further k-points of its own for the field's response): 14 s on 4 vCPUs (AMD EPYC).", "pydefect, finite-size charge corrections, 21 runs: 2 to 4 s each on 4 vCPUs (Intel Xeon), summing to 45 s.", "Its runs, timed or not, include those on the perfect crystal, and the semilocal search for the defect's structures."]}}